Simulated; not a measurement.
{"formula": "Ni3PtSi4", "space_group": "P2_1/m", "property": "shifts of the vibrations at Γ with pressure", "method": {"name": "harmonic modes at Γ, from force constants by perturbation theory in r²SCAN, in cells with 2% less and more volume, with the shape and atoms relaxed", "program": "The DFT code, with our own scripts for the modes and their slopes", "known_error": "In our only test on a metal, Sb, the slope was nearly twice the measured one, while in 14 insulators without moments, half of 62 measured slopes, all under 10 cm⁻¹ per GPa, were met within 0.4."}, "notes": ["A Grüneisen parameter is −d ln ν/d ln V, and a slope is that times the frequency over the bulk modulus, both at zero pressure and 0 K.", "In our tests, two codes' Grüneisen parameters differed by up to 0.15 for lines above 170 cm⁻¹, and mostly by up to 0.4 for those from 90 to 150, and none under 90 was compared. For a line near 90 cm⁻¹ that pressure softens fast, they were −5.9 and −4.4.", "The cell's angles change too, so the axes' changes needn't add up to the volume's.", "The k-points can move a metal's low modes far: in our tests a denser mesh raised one by half in one metal, and made a large imaginary one real in another.", "The values leave out spin–orbit coupling."], "caution": "Some of these results are doubtful; see the notes after them.", "values": {"highest_mode_slope_cm-1_per_GPa": 3.1, "highest_mode_gruneisen_parameter": 1.32, "least_gruneisen_parameter_of_modes_from_50_cm-1": 1.2, "modes": [{"frequency_cm-1": 76, "symmetry": "Bg", "allowed_in": "Raman", "gruneisen_parameter": 1.2, "slope_cm-1_per_GPa": 0.5, "kinetic_energy_and_motion": "Pt 79%"}, {"frequency_cm-1": 95, "symmetry": "Ag", "allowed_in": "Raman", "gruneisen_parameter": 1.5, "slope_cm-1_per_GPa": 0.8, "kinetic_energy_and_motion": "Pt 69%, Ni 19%"}, {"frequency_cm-1": 97, "symmetry": "Au", "allowed_in": "infrared", "gruneisen_parameter": 1.9, "slope_cm-1_per_GPa": 1.0, "kinetic_energy_and_motion": "Ni 48%, Pt 31%, Si 22%"}, {"frequency_cm-1": 114, "symmetry": "Bu", "allowed_in": "infrared", "gruneisen_parameter": 1.4, "slope_cm-1_per_GPa": 0.9, "kinetic_energy_and_motion": "Ni 54%, Pt 26%, Si 20%"}, {"frequency_cm-1": 122, "symmetry": "Au", "allowed_in": "infrared", "gruneisen_parameter": 2.5, "slope_cm-1_per_GPa": 1.7, "kinetic_energy_and_motion": "Ni 71%, Pt 21%"}, {"frequency_cm-1": 132, "symmetry": "Bg", "allowed_in": "Raman", "gruneisen_parameter": 2.8, "slope_cm-1_per_GPa": 2.0, "kinetic_energy_and_motion": "Ni 66%, Si 19%, Pt 15%"}, {"frequency_cm-1": 135, "symmetry": "Ag", "allowed_in": "Raman", "gruneisen_parameter": 1.7, "slope_cm-1_per_GPa": 1.2, "kinetic_energy_and_motion": "Pt 94%"}, {"frequency_cm-1": 135, "symmetry": "Bu", "allowed_in": "infrared", "gruneisen_parameter": 1.9, "slope_cm-1_per_GPa": 1.4, "kinetic_energy_and_motion": "Pt 49%, Ni 38%"}, {"frequency_cm-1": 149, "symmetry": "Bg", "allowed_in": "Raman", "gruneisen_parameter": 1.8, "slope_cm-1_per_GPa": 1.5, "kinetic_energy_and_motion": "Ni 81%, Si 18%"}, {"frequency_cm-1": 156, "symmetry": "Au", "allowed_in": "infrared", "gruneisen_parameter": 3.0, "slope_cm-1_per_GPa": 2.6, "kinetic_energy_and_motion": "Ni 85%"}, {"frequency_cm-1": 161, "symmetry": "Ag", "allowed_in": "Raman", "gruneisen_parameter": 1.9, "slope_cm-1_per_GPa": 1.7, "kinetic_energy_and_motion": "Ni 75%, Si 17%"}, {"frequency_cm-1": 170, "symmetry": "Ag", "allowed_in": "Raman", "gruneisen_parameter": 1.58, "slope_cm-1_per_GPa": 1.5, "kinetic_energy_and_motion": "Ni 66%, Si 25%"}, {"frequency_cm-1": 171, "symmetry": "Bu", "allowed_in": "infrared", "gruneisen_parameter": 1.84, "slope_cm-1_per_GPa": 1.7, "kinetic_energy_and_motion": "Ni 79%, Si 19%"}, {"frequency_cm-1": 172, "symmetry": "Bg", "allowed_in": "Raman", "gruneisen_parameter": 3.3, "slope_cm-1_per_GPa": 3.1, "kinetic_energy_and_motion": "Ni 87%"}, {"frequency_cm-1": 198, "symmetry": "Bu", "allowed_in": "infrared", "gruneisen_parameter": 1.4, "slope_cm-1_per_GPa": 1.5, "kinetic_energy_and_motion": "Ni 62%, Si 36%"}, {"frequency_cm-1": 211, "symmetry": "Bu", "allowed_in": "infrared", "gruneisen_parameter": 1.46, "slope_cm-1_per_GPa": 1.7, "kinetic_energy_and_motion": "Ni 45%, Si 38%, Pt 17%"}, {"frequency_cm-1": 212, "symmetry": "Bu", "allowed_in": "infrared", "gruneisen_parameter": 1.57, "slope_cm-1_per_GPa": 1.8, "kinetic_energy_and_motion": "Ni 47%, Si 43%"}, {"frequency_cm-1": 212, "symmetry": "Ag", "allowed_in": "Raman", "gruneisen_parameter": 1.34, "slope_cm-1_per_GPa": 1.6, "kinetic_energy_and_motion": "Ni 71%, Si 28%"}, {"frequency_cm-1": 221, "symmetry": "Ag", "allowed_in": "Raman", "gruneisen_parameter": 1.8, "slope_cm-1_per_GPa": 2.2, "kinetic_energy_and_motion": "Ni 81%, Si 18%"}, {"frequency_cm-1": 236, "symmetry": "Ag", "allowed_in": "Raman", "gruneisen_parameter": 1.73, "slope_cm-1_per_GPa": 2.2, "kinetic_energy_and_motion": "Ni 77%, Si 20%"}, {"frequency_cm-1": 248, "symmetry": "Ag", "allowed_in": "Raman", "gruneisen_parameter": 2.1, "slope_cm-1_per_GPa": 2.8, "kinetic_energy_and_motion": "Ni 59%, Si 40%; stretches Ni–Si"}, {"frequency_cm-1": 248, "symmetry": "Bu", "allowed_in": "infrared", "gruneisen_parameter": 1.99, "slope_cm-1_per_GPa": 2.7, "kinetic_energy_and_motion": "Ni 59%, Si 40%; stretches Ni–Si"}, {"frequency_cm-1": 250, "symmetry": "Ag", "allowed_in": "Raman", "gruneisen_parameter": 1.53, "slope_cm-1_per_GPa": 2.1, "kinetic_energy_and_motion": "Ni 65%, Si 28%"}, {"frequency_cm-1": 286, "symmetry": "Bu", "allowed_in": "infrared", "gruneisen_parameter": 2.03, "slope_cm-1_per_GPa": 3.2, "kinetic_energy_and_motion": "Si 55%, Ni 40%; stretches Ni–Si"}, {"frequency_cm-1": 289, "symmetry": "Bu", "allowed_in": "infrared", "gruneisen_parameter": 1.94, "slope_cm-1_per_GPa": 3.1, "kinetic_energy_and_motion": "Si 59%, Ni 39%; stretches Ni–Si"}, {"frequency_cm-1": 290, "symmetry": "Au", "allowed_in": "infrared", "gruneisen_parameter": 1.96, "slope_cm-1_per_GPa": 3.1, "kinetic_energy_and_motion": "Si 88%; stretches Ni–Si"}, {"frequency_cm-1": 296, "symmetry": "Bg", "allowed_in": "Raman", "gruneisen_parameter": 2.05, "slope_cm-1_per_GPa": 3.3, "kinetic_energy_and_motion": "Si 84%, Ni 16%; stretches Ni–Si"}, {"frequency_cm-1": 302, "symmetry": "Au", "allowed_in": "infrared", "gruneisen_parameter": 2.04, "slope_cm-1_per_GPa": 3.4, "kinetic_energy_and_motion": "Si 79%, Ni 21%; stretches Ni–Si"}, {"frequency_cm-1": 311, "symmetry": "Ag", "allowed_in": "Raman", "gruneisen_parameter": 1.98, "slope_cm-1_per_GPa": 3.4, "kinetic_energy_and_motion": "Si 87%; stretches Ni–Si"}, {"frequency_cm-1": 312, "symmetry": "Ag", "allowed_in": "Raman", "gruneisen_parameter": 2.04, "slope_cm-1_per_GPa": 3.5, "kinetic_energy_and_motion": "Si 89%; stretches Ni–Si"}, {"frequency_cm-1": 316, "symmetry": "Bg", "allowed_in": "Raman", "gruneisen_parameter": 2.22, "slope_cm-1_per_GPa": 3.9, "kinetic_energy_and_motion": "Si 87%; stretches Ni–Si"}, {"frequency_cm-1": 325, "symmetry": "Au", "allowed_in": "infrared", "gruneisen_parameter": 1.69, "slope_cm-1_per_GPa": 3.0, "kinetic_energy_and_motion": "Si 88%; stretches Pt–Si and Ni–Si"}, {"frequency_cm-1": 325, "symmetry": "Bu", "allowed_in": "infrared", "gruneisen_parameter": 1.83, "slope_cm-1_per_GPa": 3.2, "kinetic_energy_and_motion": "Si 89%; stretches Pt–Si and Ni–Si"}, {"frequency_cm-1": 332, "symmetry": "Au", "allowed_in": "infrared", "gruneisen_parameter": 2.21, "slope_cm-1_per_GPa": 4.0, "kinetic_energy_and_motion": "Si 79%, Ni 21%; stretches Ni–Si"}, {"frequency_cm-1": 332, "symmetry": "Bg", "allowed_in": "Raman", "gruneisen_parameter": 1.93, "slope_cm-1_per_GPa": 3.5, "kinetic_energy_and_motion": "Si 89%; stretches Ni–Si"}, {"frequency_cm-1": 334, "symmetry": "Bg", "allowed_in": "Raman", "gruneisen_parameter": 2.19, "slope_cm-1_per_GPa": 4.0, "kinetic_energy_and_motion": "Si 81%, Ni 18%; stretches Ni–Si"}, {"frequency_cm-1": 338, "symmetry": "Ag", "allowed_in": "Raman", "gruneisen_parameter": 1.84, "slope_cm-1_per_GPa": 3.4, "kinetic_energy_and_motion": "Si 87%; stretches Pt–Si and Ni–Si"}, {"frequency_cm-1": 349, "symmetry": "Ag", "allowed_in": "Raman", "gruneisen_parameter": 1.58, "slope_cm-1_per_GPa": 3.0, "kinetic_energy_and_motion": "Si 85%; stretches Ni–Si"}, {"frequency_cm-1": 354, "symmetry": "Bu", "allowed_in": "infrared", "gruneisen_parameter": 1.42, "slope_cm-1_per_GPa": 2.8, "kinetic_energy_and_motion": "Si 83%, Ni 17%; stretches Ni–Si"}, {"frequency_cm-1": 375, "symmetry": "Ag", "allowed_in": "Raman", "gruneisen_parameter": 1.59, "slope_cm-1_per_GPa": 3.3, "kinetic_energy_and_motion": "Si 77%, Ni 23%; stretches Ni–Si"}, {"frequency_cm-1": 382, "symmetry": "Bu", "allowed_in": "infrared", "gruneisen_parameter": 1.49, "slope_cm-1_per_GPa": 3.1, "kinetic_energy_and_motion": "Si 85%; stretches Ni–Si and Pt–Si"}, {"frequency_cm-1": 393, "symmetry": "Bu", "allowed_in": "infrared", "gruneisen_parameter": 1.49, "slope_cm-1_per_GPa": 3.2, "kinetic_energy_and_motion": "Si 81%, Ni 19%; stretches Ni–Si"}, {"frequency_cm-1": 394, "symmetry": "Ag", "allowed_in": "Raman", "gruneisen_parameter": 1.45, "slope_cm-1_per_GPa": 3.1, "kinetic_energy_and_motion": "Si 91%; stretches Ni–Si and Pt–Si"}, {"frequency_cm-1": 418, "symmetry": "Ag", "allowed_in": "Raman", "gruneisen_parameter": 1.37, "slope_cm-1_per_GPa": 3.1, "kinetic_energy_and_motion": "Si 92%; stretches Ni–Si and Pt–Si"}, {"frequency_cm-1": 431, "symmetry": "Bu", "allowed_in": "infrared", "gruneisen_parameter": 1.32, "slope_cm-1_per_GPa": 3.1, "kinetic_energy_and_motion": "Si 93%; stretches Pt–Si and Ni–Si"}], "bulk_modulus_GPa": 183, "percent_change_of_axes_for_1_percent_of_volume": {"a": 0.31, "b": 0.29, "c": 0.4}}, "structure": {"cell": {"a": 5.217, "b": 3.423, "c": 11.401, "beta": 90.28}, "sites": [["Ni", "2e", 0.0028, 0.25, 0.3506], ["Ni", "2e", 0.5063, 0.25, 0.9011], ["Ni", "2e", 0.5065, 0.25, 0.4096], ["Pt", "2e", 0.0048, 0.25, 0.8423], ["Si", "2e", 0.1781, 0.25, 0.5401], ["Si", "2e", 0.2009, 0.25, 0.0415], ["Si", "2e", 0.6632, 0.25, 0.219], ["Si", "2e", 0.676, 0.25, 0.6957]], "relaxed_in": "r²SCAN", "starting_structure": "an ordered model of a disordered alloy, made by putting other elements into a structure from the Materials Project or the Crystallography Open Database and relaxing it with the learned potential PET-OMat"}, "ground_state": {"method": "r²SCAN", "program": "dft", "energy_above_hull_meV_per_atom": 6, "magnetic_order": "none"}, "notes_on_the_results": {"notes": ["If it's really a metal, free electrons largely hide the infrared lines.", "A separate calculation of its harmonic spectrum, by frozen waves, found no imaginary mode at its own wavevectors."]}, "run_times": {"this_property": ["r²SCAN relaxation in a fixed cell, 9 runs (16 atoms, 420 k-points): from 25 s (2 steps) to 45 s (4 steps) on 16 vCPUs (AMD EPYC), summing to 4.7 min.", "r²SCAN DFPT Γ-point phonons with their ground state, 3 runs (16 atoms, 420 k-points): 86 min to 3.4 h each on 16 vCPUs, summing to 6.3 h.", "Together these used 103 vCPU-hours."]}}